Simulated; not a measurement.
{"formula": "Hf2Pd3Cu2", "space_group": "C2/m", "property": "Bader charges", "method": {"name": "r²SCAN, with Bader's analysis of the density", "program": "our DFT code", "known_error": "In our tests on over 100 crystals, our DFT code's and VASP's mean charges of an element differed by 0.01 e in the median, and by about 0.3 e at most, in perchlorates, where our DFT code's match a calculation with all the electrons."}, "notes": ["Sites are numbered by element in the order of the structure's list, and are given only where an element's atoms differ by 0.05 e or more.", "A Bader charge is not an oxidation state: in a salt it's usually smaller, and in an alloy it also counts how the atoms share the space.", "Our own script averages the atoms' charges, and gives any maximum of the density on a bond between two like atoms of a non-metal or metalloid to those atoms.", "Electrons between the atoms, as in an electride, count as an atom's unless the density has a maximum there.", "The values leave out spin–orbit coupling."], "structure": {"cell": {"a": 9.009, "b": 3.858, "c": 6.257, "beta": 94.64}, "sites": [["Hf", "4i", 0.416, 0, 0.2708], ["Pd", "2a", 0, 0, 0], ["Pd", "4i", 0.2915, 0, 0.839], ["Cu", "4i", 0.134, 0, 0.4289]], "relaxed_in": "r²SCAN", "starting_structure": "a calculated one from the Alexandria database"}, "values": {"mean_charges_e": {"Hf": 1.67, "Pd": -0.78, "Cu": -0.51}, "charges_of_unlike_sites_e": {"Pd1": -0.72, "Pd2": -0.8}, "mean_basin_volumes_Å3": {"Hf": 13.2, "Pd": 17.6, "Cu": 14.7}}, "ground_state": {"method": "r²SCAN", "program": "our DFT code", "energy_above_hull_meV_per_atom": 54, "magnetic_order": "none"}, "run_times": {"this_property": ["Our DFT code, r²SCAN single point with Bader charges (7 atoms, 864 k-points): 18 s on 16 vCPUs (AMD EPYC)."]}}